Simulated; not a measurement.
{"formula": "HgN2I2", "space_group": "C2/m", "property": "orbital make-up of the electronic states", "method": {"name": "r²SCAN+rVV10, with Löwdin's projections of the states", "program": "our DFT code", "known_error": "In our tests on 61 crystals, our DFT code and VASP agreed within 0.05 eV on a centre and 1 point on a share nine times in ten, but another choice of orbitals often changes a share by 10 to 60% of itself, and typically moves a centre by 0.1 eV, or by 0.3 for an early metal's d and 0.7 for a metal's p."}, "notes": ["Our DFT code projects the states on free atoms' orbitals, made orthogonal by Löwdin's method, and our own script averages over energy, so counts and shares are approximate.", "A shell's centre is the mean energy of the middle 80% of its filled states, over all its element's atoms, and its marks are the means around their 10% and 90% points. Its count includes its share of the bonds, so a formally empty shell has one too.", "What a shell has below the lowest energy that is counted, as in the 2s bands of N, O and F, is left out, so its count can be short.", "Energies are from the valence-band top, and states are counted down to −12 eV, or −17 for Hg 5d. A shell may have gaps between its marks, so its centre is a mean and needn't be a level. Weight in a distant band can pull a mark far out, and the centre too.", "The shares of the highest filled and the lowest empty state are means over any states that are degenerate with them. Those within 0.3 eV can differ, since a flatter band nearby can outweigh that state.", "These states are calculated without spin–orbit coupling, which would split Hg 5d and I 5p.", "The remaining notes are on the crystal's structure and ground state.", "The gap in r²SCAN+rVV10 is typically 20 to 30% too narrow, by our tests.", "With spin–orbit coupling a gap in r²SCAN+rVV10 is usually too narrow, so it needn't be nearer the real one than the gap without."], "caution": "Some of these results are doubtful; see the notes after them.", "values": {"filled_shells": {"Hg 5d": {"electrons_per_atom": 10.0, "centre_eV": -6.19, "lower_mark_eV": -6.4, "upper_mark_eV": -5.6}, "N 2p": {"electrons_per_atom": 3.0, "centre_eV": -5.64, "lower_mark_eV": -7.4, "upper_mark_eV": -4.4}, "I 5p": {"electrons_per_atom": 5.4, "centre_eV": -1.62, "lower_mark_eV": -4.2, "upper_mark_eV": -0.4}}, "shares_within_0.3_eV_of_the_valence_band_top_percent": {"I 5p": 93, "Hg 5d": 6}, "shares_within_0.3_eV_of_the_conduction_band_bottom_percent": {"I 5p": 45, "N 2p": 1, "the rest": 54}, "shares_of_the_highest_filled_state_percent": {"I 5p": 93, "Hg 5d": 7}, "shares_of_the_lowest_empty_state_percent": {"I 5p": 43, "N 2p": 1, "Hg 5d": 1, "the rest": 55}}, "structure": {"cell": {"a": 7.477, "b": 4.232, "c": 9.831, "beta": 90.88}, "sites": [["Hg", "2a", 0, 0, 0], ["N", "4i", -0.071, 0, 0.5126], ["I", "4i", 0.3419, 0, 0.822]], "relaxed_in": "r²SCAN+rVV10", "starting_structure": "a calculated one from the Alexandria database"}, "ground_state": {"method": "r²SCAN+rVV10", "program": "our DFT code", "energy_above_hull_meV_per_atom": 38, "magnetic_order": "none"}, "notes_on_the_results": {"notes": ["The rest of the states lies in shells that aren't named, such as most elements' outer s, or in no orbital, as between the atoms. At the conduction-band bottom it is so large that the named shells are a poor description. Most metals' empty p shells aren't projected on, so their neighbours' counts and shares take in part of that weight.", "The remaining notes are on the crystal's structure and ground state.", "The crystal's relaxation moved far from the starting structure."]}, "run_times": {"this_property": ["Our DFT code, r²SCAN+rVV10 single point with density of states (5 atoms, 147 k-points, 1,350-point k-mesh for the density of states): 11 s on 16 vCPUs (Intel Xeon)."]}}